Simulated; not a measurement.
{"subject": "A step of wet etching: the Ge–Si bond of GeH(GeH₃)₂–SiH₃, attacked in water by F⁻, with 3 further water molecules", "context": "The cluster is a free molecule that stands for one site of SiGe, with no lattice to hold it. The etchant is met in ammonium fluoride and buffered HF. Clusters and etchants are crossed systematically, so this needn't be a workable etch, and one step's rate isn't a film's etch rate.", "cluster_smiles": "[GeH3][GeH:1]([GeH3])[SiH3:2]", "etchant_smiles": "[F-:3]", "numbered_atoms": "1 is the centre, 2 leaves it, and 3 or an atom like it attacks. Protons on N, O, S and halogens are free to move, so the names are of the starting forms.", "total_charge": -1, "method": {"search": "A learned potential (OrbMol-v2), with a correction for the solvent that we fitted to DFT, searched at random for the complexes, intermediates and saddles, with protons passing directly or by way of the other molecules. It kept only paths on which the named etchant breaks the named bond, though a water may bind the centre too, and which leave the cluster's other bonds whole. So an attack by another of the molecules, on another bond or on a capping group may be faster. Most of that search ran on a quicker network that we taught to copy the potential, which then refined the lowest. All structures are closed shells, so no path by way of radicals, or of the solid's own electrons and holes, was searched.", "structures_and_vibrations": "B3LYP-D4 in PySCF, in a C-PCM continuum of water with SMD's radii (but at least 2 Å for metals), then converged the lowest candidates, followed each saddle downhill to both its ends by relaxations in short steps, and gave the vibrations, by differences of its forces. Its basis is def2-SVP on H to F, and def2-TZVP on heavier atoms without the main groups' f functions, with diffuse functions on N, chalcogens and halogens. Every structure, vibration and energy here is from DFT or beyond. ", "energies": "Final energies are single points by PySCF, in the def2-TZVPD basis with density fitting, in SMD's continuum of water at 25 °C, with SMD18's radii for Br and I and at least 2 Å for each metal. Elements past Kr have def2's scalar-relativistic core potentials, and there is no other relativity, no spin–orbit coupling and no counterpoise correction. The second continuum is C-PCM, with 1.2 times the van der Waals radii (1.32 Å for H, and at least 2.4 Å for metals) and no surface tensions. The values in a vacuum are on the same structures. There most ions with two or more negative charges don't bind their last electrons, which only the basis holds in. CCSD(T) is a composite estimate of its basis limit in a vacuum, with ωB97M-V's solvation energy added: Hartree–Fock in quadruple zeta, MP2's correlation extrapolated from triple and quadruple zeta (both by PySCF), and Psi4's DLPNO-CCSD(T) less its local MP2 in triple zeta, with its normal cut-offs, but for a tight one on pairs and looser ones on triples. The bases are jun-cc-pV(n+d)Z for H, B to F and Al to Cl, cc-pwCVnZ for the d block, and aug-cc-pwCVnZ less its highest diffuse shell for the heavier p block, with core potentials from Cu on. The d block's outer cores and the heavier p block's d shells are correlated, and other cores are frozen. On 14 small reactions of ours, the local approximation was 0.014 eV (0.6% of their mean size) from canonical CCSD(T) on average, and at most 0.04 eV (3%), and bound every complex a little too weakly.", "charges_and_bond_orders": "Charges, Wiberg's bond orders (both in intrinsic atomic orbitals) and frontier levels are ωB97M-V's in SMD. Atoms are numbered by their lines in that point's own structure, and angles are in degrees.", "free_energies": "A free energy adds to each method's energy the zero-point and thermal terms of a rigid rotor and harmonic oscillator, with Grimme's free-rotor entropy for soft modes, at 1 mol/L. Each state is the lowest arrangement that was found for it, with no symmetry number or entropy of conformers, so values are for one bond. Changes of conformer and of hydrogen bonds, the moves of protons away from an intermediate's centre or within the reactants' and products' complexes, and a metal's uptake of water are all taken to be fast.", "barriers_and_rates": "The barrier is the largest rise in free energy along the path, from the separate reactants, their complex, or any intermediate that is reached before that rise's top. B3LYP-D4, with estimated thermal terms, judges which minima off the path are so reached. But where such a minimum seemed deep enough to raise the barrier, and its way in lay within about 30 kJ/mol of that top, ωB97M-V at 25 °C settles it for all methods. Every method's barrier is along the path that is lowest by ωB97M-V, which needn't be its own lowest. Rates are Eyring's, with no tunnelling or recrossing. The continuum is that of pure water at 25 °C at every temperature, which is a rough stand-in for a hot or concentrated bath, and its own entropy is counted in the energy. Bringing molecules together costs a gas's entropy here, so a barrier from the separate reactants probably grows too fast with temperature, by roughly 15 kJ/mol in 100 K, and these rates give no reliable activation energy."}, "known_errors": "These calculations missed their check against measurements, in every method. On 31 measured rates of molecules in water, ωB97M-V's barriers are 13 kJ/mol (17%) off on average, which is over a hundredfold in rate. It orders 49 of 53 clearly different pairs of molecules' rates rightly, but its differences are about as far off as the measured ones are large. Against 19 etch rates of Si, Ge and their compounds, each taken as one site's barrier, it's 27 kJ/mol (30%) off, and orders only 16 of 21 clear pairs rightly, so it doesn't predict selectivities. Its 22 activation energies are 30 kJ/mol (51%) too low on average. No molecule tested an oxidation, fluoride's attack on Si, or any bond of Si or Ge but Si–O, and nothing tested HfO₂, ZrO₂, a low-k film or any III–V compound but AlN. For bonds of Ge, ωB97M-V rightly makes SiGe slower than Si in TMAH, but with a barrier 40 kJ/mol (46%) too high. That of Ge in H₂O₂ is 57 (83%) too high, which wrongly makes it slower than Si there, though it really etches far faster. In our own tests, three new searches in place of the one, with an earlier and less thorough way of following them up, moved 102 barriers by 4 kJ/mol (6%) on average, 13 of them by over 10, and by at most 26. Converging and vibrating the structures again in a triple-zeta basis on every atom moved 21 smaller cases' barriers by 1.2 kJ/mol (1.4%) on average, and by at most 4. The forces leave out the grid's response. Adding it, on a finer grid, moved 34 structures' free energies by 0.3 kJ/mol on average (0.4% of a typical barrier), and by at most 3.", "separate_reactants": {"about": "The zero of every level is the cluster alone at 1 mol/L, and the etchant together with its waters at 1 mol/L, each in the continuum.", "cluster": {"centre": "Ge2", "centre's_charge": -0.03, "centre's_neighbours": [{"atoms": "Ge2–Si1", "group": "SiH₃, which leaves", "length_ang": 2.389, "bond_order": 1.0, "charge": 0.44}, {"atoms": "Ge2–Ge3", "group": "GeH₃", "length_ang": 2.439, "bond_order": 0.99, "charge": 0.28, "angle_from_the_leaving_atom": 110}, {"atoms": "Ge2–Ge4", "group": "GeH₃", "length_ang": 2.439, "bond_order": 0.99, "charge": 0.28, "angle_from_the_leaving_atom": 111}, {"atoms": "Ge2–H8", "group": "H", "length_ang": 1.548, "bond_order": 0.96, "charge": -0.06, "angle_from_the_leaving_atom": 109}], "highest_filled_eV": -9.323, "lowest_empty_eV": 1.135}, "etchant_with_its_waters": {"molecules": "F⁻ + 3 H₂O", "highest_filled_eV": -11.043, "imaginary_modes_counted_as_real_per_cm": ["44i"]}}, "mechanism": "direct: no adduct of the new group was found to lie on the path", "lowest_path_found": [{"point": "the reactants' complex", "molecules": "Ge₃SiH₁₀ + F⁻ + 3 H₂O", "free_energy_at_25_C_kJ_per_mol": {"ωB97M-V": 31.7, "PBE0-D3(BJ)": 30.8, "r²SCAN-D4": 31.1, "LC-ωPBE-D3(BJ)": 31.8, "ωB97M-V in C-PCM": 44.1}, "energy_without_thermal_terms_by_ωB97M-V_kJ_per_mol": -25.1, "centre": "Ge2", "centre's_charge": -0.03, "centre's_neighbours": [{"atoms": "Ge2–Si4", "group": "SiH₃, which leaves", "length_ang": 2.39, "bond_order": 0.99, "charge": 0.45}, {"atoms": "Ge2–Ge1", "group": "GeH₃", "length_ang": 2.439, "bond_order": 0.99, "charge": 0.28, "angle_from_the_leaving_atom": 110}, {"atoms": "Ge2–Ge3", "group": "GeH₃", "length_ang": 2.438, "bond_order": 0.99, "charge": 0.28, "angle_from_the_leaving_atom": 109}, {"atoms": "Ge2–H12", "group": "H", "length_ang": 1.547, "bond_order": 0.96, "charge": -0.06, "angle_from_the_leaving_atom": 108}], "imaginary_modes_counted_as_real_per_cm": ["59i", "42i"]}, {"point": "held point 1", "what": "No lower saddle was found for this part, in which Ge2–F5 forms and Ge2–Si4 breaks. In its place this is the structure relaxed with Ge2–Si4 held apart, from which DFT falls to the bonded side when it's let go.", "force_left_on_that_bond_eV_per_ang": 0.12, "free_energy_at_25_C_kJ_per_mol": {"ωB97M-V": 169.7, "PBE0-D3(BJ)": 178.6, "r²SCAN-D4": 176.2, "LC-ωPBE-D3(BJ)": 191.4, "ωB97M-V in C-PCM": 171.8}, "energy_without_thermal_terms_by_ωB97M-V_kJ_per_mol": 115.7, "centre": "Ge2", "centre's_charge": 0.6, "centre's_neighbours": [{"atoms": "Ge2–Si4", "group": "SiH₃, which leaves", "length_ang": 4.306, "bond_order": 0, "charge": -0.32}, {"atoms": "Ge2–Ge1", "group": "GeH₃", "length_ang": 2.446, "bond_order": 0.97, "charge": 0.27, "angle_from_the_leaving_atom": 73}, {"atoms": "Ge2–Ge3", "group": "GeH₃", "length_ang": 2.44, "bond_order": 0.97, "charge": 0.29, "angle_from_the_leaving_atom": 83}, {"atoms": "Ge2–F5", "group": "F", "length_ang": 1.845, "bond_order": 0.55, "charge": -0.59, "hydrogen_bonds_accepted": 1, "angle_from_the_leaving_atom": 172}, {"atoms": "Ge2–H12", "group": "H", "length_ang": 1.54, "bond_order": 0.94, "charge": -0.08, "angle_from_the_leaving_atom": 77}], "other_imaginary_modes_counted_as_real_per_cm": ["56i"]}, {"point": "intermediate 1", "what": "an intermediate with the bond broken and a new group on the centre", "molecules": "Ge₃H₇F + SiH₃⁻ + 3 H₂O", "free_energy_at_25_C_kJ_per_mol": {"ωB97M-V": 164.2, "PBE0-D3(BJ)": 170.8, "r²SCAN-D4": 170.0, "LC-ωPBE-D3(BJ)": 185.9, "ωB97M-V in C-PCM": 164.0}, "energy_without_thermal_terms_by_ωB97M-V_kJ_per_mol": 107.1, "centre": "Ge2", "centre's_charge": 0.56, "centre's_neighbours": [{"atoms": "Ge2–Si4", "group": "SiH₃, which leaves", "length_ang": 3.552, "bond_order": 0.06, "charge": -0.24}, {"atoms": "Ge2–Ge1", "group": "GeH₃", "length_ang": 2.441, "bond_order": 0.96, "charge": 0.29, "angle_from_the_leaving_atom": 94}, {"atoms": "Ge2–Ge3", "group": "GeH₃", "length_ang": 2.441, "bond_order": 0.97, "charge": 0.27, "angle_from_the_leaving_atom": 81}, {"atoms": "Ge2–F5", "group": "F", "length_ang": 1.882, "bond_order": 0.5, "charge": -0.61, "hydrogen_bonds_accepted": 1, "angle_from_the_leaving_atom": 162}, {"atoms": "Ge2–H12", "group": "H", "length_ang": 1.538, "bond_order": 0.94, "charge": -0.08, "angle_from_the_leaving_atom": 67}]}, {"point": "held point 2", "what": "No lower saddle was found for this part, in which Ge2–O8 forms. In its place this is the structure relaxed with Ge2–O8 held apart, from which DFT falls to the bonded side when it's let go.", "force_left_on_that_bond_eV_per_ang": 0.06, "free_energy_at_25_C_kJ_per_mol": {"ωB97M-V": 171.7, "PBE0-D3(BJ)": 181.1, "r²SCAN-D4": 180.3, "LC-ωPBE-D3(BJ)": 192.6, "ωB97M-V in C-PCM": 179.8}, "energy_without_thermal_terms_by_ωB97M-V_kJ_per_mol": 113.7, "centre": "Ge2", "centre's_charge": 0.59, "centre's_neighbours": [{"atoms": "Ge2–Si4", "group": "SiH₃, which leaves", "length_ang": 4.2, "bond_order": 0, "charge": -0.28}, {"atoms": "Ge2–Ge1", "group": "GeH₃", "length_ang": 2.443, "bond_order": 0.97, "charge": 0.28, "angle_from_the_leaving_atom": 65}, {"atoms": "Ge2–Ge3", "group": "GeH₃", "length_ang": 2.444, "bond_order": 0.97, "charge": 0.27, "angle_from_the_leaving_atom": 66}, {"atoms": "Ge2–F5", "group": "F", "length_ang": 1.854, "bond_order": 0.54, "charge": -0.6, "hydrogen_bonds_accepted": 1, "angle_from_the_leaving_atom": 139}, {"atoms": "Ge2–O8", "group": "OH₂", "length_ang": 3.458, "bond_order": 0, "charge": -0.84, "hydrogen_bonds_accepted": 0, "angle_from_the_leaving_atom": 51}, {"atoms": "Ge2–H12", "group": "H", "length_ang": 1.548, "bond_order": 0.94, "charge": -0.08, "angle_from_the_leaving_atom": 122}]}, {"point": "intermediate 2", "what": "an intermediate with the bond broken and a new group on the centre", "molecules": "Ge₃H₉OF + SiH₃⁻ + 2 H₂O", "free_energy_at_25_C_kJ_per_mol": {"ωB97M-V": 165.3, "PBE0-D3(BJ)": 177.3, "r²SCAN-D4": 172.0, "LC-ωPBE-D3(BJ)": 187.9, "ωB97M-V in C-PCM": 164.5}, "energy_without_thermal_terms_by_ωB97M-V_kJ_per_mol": 105.1, "centre": "Ge2", "centre's_charge": 0.57, "centre's_neighbours": [{"atoms": "Ge2–Si4", "group": "SiH₃, which leaves", "length_ang": 4.506, "bond_order": 0, "charge": -0.28}, {"atoms": "Ge2–Ge1", "group": "GeH₃", "length_ang": 2.437, "bond_order": 0.97, "charge": 0.28, "angle_from_the_leaving_atom": 75}, {"atoms": "Ge2–Ge3", "group": "GeH₃", "length_ang": 2.44, "bond_order": 0.97, "charge": 0.27, "angle_from_the_leaving_atom": 61}, {"atoms": "Ge2–F5", "group": "F", "length_ang": 1.922, "bond_order": 0.44, "charge": -0.63, "hydrogen_bonds_accepted": 1, "angle_from_the_leaving_atom": 138}, {"atoms": "Ge2–O8", "group": "OH₂", "length_ang": 2.454, "bond_order": 0.19, "charge": -0.76, "hydrogen_bonds_accepted": 0, "angle_from_the_leaving_atom": 46}, {"atoms": "Ge2–H12", "group": "H", "length_ang": 1.54, "bond_order": 0.94, "charge": -0.08, "angle_from_the_leaving_atom": 125}]}, {"point": "saddle 1", "what": "Between the two ends of its descents, H24 moves from O8 to Si4.", "unstable_mode_per_cm": "1017i", "that_mode_mostly_changes": ["O8–H24", "Si4–H24"], "free_energy_at_25_C_kJ_per_mol": {"ωB97M-V": 174.5, "PBE0-D3(BJ)": 179.5, "r²SCAN-D4": 168.5, "LC-ωPBE-D3(BJ)": 190.7, "ωB97M-V in C-PCM": 174.2}, "energy_without_thermal_terms_by_ωB97M-V_kJ_per_mol": 127.8, "centre": "Ge2", "centre's_charge": 0.58, "centre's_neighbours": [{"atoms": "Ge2–Si4", "group": "SiH₃, which leaves", "length_ang": 4.367, "bond_order": 0, "charge": -0.06}, {"atoms": "Ge2–Ge1", "group": "GeH₃", "length_ang": 2.435, "bond_order": 0.97, "charge": 0.27, "angle_from_the_leaving_atom": 129}, {"atoms": "Ge2–Ge3", "group": "GeH₃", "length_ang": 2.436, "bond_order": 0.97, "charge": 0.27, "angle_from_the_leaving_atom": 68}, {"atoms": "Ge2–F5", "group": "F", "length_ang": 1.976, "bond_order": 0.38, "charge": -0.65, "hydrogen_bonds_accepted": 1, "angle_from_the_leaving_atom": 136}, {"atoms": "Ge2–O8", "group": "OH₂", "length_ang": 2.237, "bond_order": 0.3, "charge": -0.75, "hydrogen_bonds_accepted": 1, "angle_from_the_leaving_atom": 42}, {"atoms": "Ge2–H12", "group": "H", "length_ang": 1.537, "bond_order": 0.94, "charge": -0.09, "angle_from_the_leaving_atom": 68}], "other_changing_bonds": [{"atoms": "Si4–H24", "length_ang": 1.888, "bond_order": 0.5}, {"atoms": "O8–H24", "length_ang": 1.194, "bond_order": 0.44}]}, {"point": "the products' complex", "molecules": "Ge₃H₈OF⁻ + SiH₄ + 2 H₂O", "free_energy_at_25_C_kJ_per_mol": {"ωB97M-V": 60.2, "PBE0-D3(BJ)": 82.3, "r²SCAN-D4": 68.0, "LC-ωPBE-D3(BJ)": 72.6, "ωB97M-V in C-PCM": 62.8}, "energy_without_thermal_terms_by_ωB97M-V_kJ_per_mol": 8.4, "centre": "Ge2", "centre's_charge": 0.6, "centre's_neighbours": [{"atoms": "Ge2–Si4", "group": "SiH₄, which leaves", "length_ang": 4.471, "bond_order": 0, "charge": 0.57}, {"atoms": "Ge2–Ge1", "group": "GeH₃", "length_ang": 2.437, "bond_order": 0.96, "charge": 0.23}, {"atoms": "Ge2–Ge3", "group": "GeH₃", "length_ang": 2.432, "bond_order": 0.96, "charge": 0.25}, {"atoms": "Ge2–F5", "group": "F", "length_ang": 2.243, "bond_order": 0.22, "charge": -0.72, "hydrogen_bonds_accepted": 1}, {"atoms": "Ge2–O8", "group": "OH", "length_ang": 1.946, "bond_order": 0.55, "charge": -0.89, "hydrogen_bonds_accepted": 1}, {"atoms": "Ge2–H12", "group": "H", "length_ang": 1.539, "bond_order": 0.94, "charge": -0.1}], "imaginary_modes_counted_as_real_per_cm": ["12i"]}], "barrier": {"at_25_C_kJ_per_mol": {"ωB97M-V": 174.5, "PBE0-D3(BJ)": 181.1, "r²SCAN-D4": 180.3, "LC-ωPBE-D3(BJ)": 192.6, "ωB97M-V in C-PCM": 179.8}, "range_over_the_methods_kJ_per_mol": 18.1, "that_range_as_percent_of_ωB97M-V's_barrier": 10, "by_ωB97M-V_it_runs": "from the separate reactants to saddle 1", "its_parts_by_ωB97M-V_kJ_per_mol": {"energy_in_a_vacuum": 60.1, "the_continuum": 67.7, "zero_point_energy": -9.0, "thermal_enthalpy": 0.5, "minus_T_times_entropy": 55.1}, "the_same_rise_by_the_structures'_B3LYP-D4_kJ_per_mol": 183.4}, "rates": [{"celsius": 25, "barrier_by_ωB97M-V_kJ_per_mol": 174.5, "log10_of_the_rate_per_second_with_1_mol_per_L_of_etchant": {"ωB97M-V": -17.8, "PBE0-D3(BJ)": -18.9, "r²SCAN-D4": -18.8, "LC-ωPBE-D3(BJ)": -20.9, "ωB97M-V in C-PCM": -18.7}, "log10_of_the_dilute_rate_constant_from_the_separate_reactants_by_ωB97M-V_L_per_mol_s": -17.8}, {"celsius": 80, "barrier_by_ωB97M-V_kJ_per_mol": 184.3, "log10_of_the_rate_per_second_with_1_mol_per_L_of_etchant": {"ωB97M-V": -14.4, "PBE0-D3(BJ)": -15.4, "r²SCAN-D4": -15.3, "LC-ωPBE-D3(BJ)": -17.1, "ωB97M-V in C-PCM": -15.2}}], "another_path": {"mechanism": "direct: no adduct of the new group was found to lie on the path", "points": ["the reactants' complex", "held point 1", "intermediate 1", {"point": "saddle 2", "what": "Between the two ends of its descents, Ge2–O8 forms and H24 moves from O8 to Si4.", "unstable_mode_per_cm": "1094i", "that_mode_mostly_changes": ["O8–H24", "Si4–H24"], "free_energy_at_25_C_kJ_per_mol": {"ωB97M-V": 182.0, "PBE0-D3(BJ)": 186.9, "r²SCAN-D4": 174.5, "LC-ωPBE-D3(BJ)": 197.2, "ωB97M-V in C-PCM": 177.2}, "energy_without_thermal_terms_by_ωB97M-V_kJ_per_mol": 132.3, "centre": "Ge2", "centre's_charge": 0.59, "centre's_neighbours": [{"atoms": "Ge2–Si4", "group": "SiH₃, which leaves", "length_ang": 4.348, "bond_order": 0, "charge": -0.04}, {"atoms": "Ge2–Ge1", "group": "GeH₃", "length_ang": 2.436, "bond_order": 0.97, "charge": 0.25, "angle_from_the_leaving_atom": 68}, {"atoms": "Ge2–Ge3", "group": "GeH₃", "length_ang": 2.435, "bond_order": 0.97, "charge": 0.26, "angle_from_the_leaving_atom": 131}, {"atoms": "Ge2–F5", "group": "F", "length_ang": 1.943, "bond_order": 0.41, "charge": -0.69, "hydrogen_bonds_accepted": 0, "angle_from_the_leaving_atom": 136}, {"atoms": "Ge2–O8", "group": "OH₂", "length_ang": 2.27, "bond_order": 0.28, "charge": -0.76, "hydrogen_bonds_accepted": 1, "angle_from_the_leaving_atom": 43}, {"atoms": "Ge2–H12", "group": "H", "length_ang": 1.54, "bond_order": 0.93, "charge": -0.1, "angle_from_the_leaving_atom": 67}], "other_changing_bonds": [{"atoms": "Si4–H24", "length_ang": 1.872, "bond_order": 0.52}, {"atoms": "O8–H24", "length_ang": 1.213, "bond_order": 0.42}], "other_imaginary_modes_counted_as_real_per_cm": ["58i"]}, "the products' complex"], "barrier_at_25_C_kJ_per_mol": {"ωB97M-V": 182.0, "PBE0-D3(BJ)": 186.9, "r²SCAN-D4": 176.2, "LC-ωPBE-D3(BJ)": 197.2, "ωB97M-V in C-PCM": 177.2}}, "net_reaction": {"about": "That bond's reaction with the neutral reagent, between separate molecules in the continuum with no explicit water, each at 1 mol/L but for water, which is pure. Against eight measured equilibria, ωB97M-V's net reactions are 28 kJ/mol (109%) too favourable for the four in which HF replaces a borate's OH, and 6 (47%) off on average for the rest. Against the NBS tables (Wagman et al., J. Phys. Chem. Ref. Data 11, Suppl. 2, 1982), ωB97M-V in SMD hydrates a lone HF 14 kJ/mol (43%) too weakly, and a water 4 kJ/mol (16%) too strongly, which by itself makes the side with HF too high.", "smiles": "F + [SiH3][GeH]([GeH3])[GeH3] >> [F][GeH]([GeH3])[GeH3] + [SiH4]", "free_energy_at_25_C_kJ_per_mol": {"ωB97M-V": -32.9, "PBE0-D3(BJ)": -14.2, "r²SCAN-D4": -28.6, "LC-ωPBE-D3(BJ)": -21.5, "CCSD(T)": -19.7, "ωB97M-V in C-PCM": -27.2}, "energy_without_thermal_terms_by_ωB97M-V_kJ_per_mol": -21.4}, "other_saddles_or_held_points": {"about": "These are the structures' own B3LYP-D4 energies, with no thermal terms, above the reactants' complex. None is on the paths above.", "list": [{"between": ["the reactants' complex", "intermediate 2"], "is_a_saddle": true, "energy_kJ_per_mol": 157.3, "changing_bonds_ang": ["Ge–Si 3.96", "Ge–F 1.86", "Ge–O 3.33"]}]}, "starts_in_the_search": 9138, "series": ["GeH–SiH₃, with SiH₃ or GeH₃ on the centre, in which what changes is the number of GeH₃ groups on the centre", "GeH(GeH₃)₂–SiH₃ with each etchant"], "structures_ang": {"the separate cluster": ["Si -0.802 1.005 1.896", "Ge -0.627 -0.116 -0.207", "Ge 0.534 1.290 -1.828", "Ge 0.560 -2.231 0.048", "H -1.515 0.162 2.893", "H -1.540 2.289 1.757", "H 0.556 1.301 2.423", "H -2.052 -0.408 -0.736", "H 0.637 0.581 -3.195", "H 1.963 1.597 -1.334", "H -0.204 2.631 -2.033", "H -0.168 -3.163 1.040", "H 0.675 -2.961 -1.307", "H 1.985 -1.978 0.582"], "the reactants' complex": ["Ge 1.046 -2.141 -0.098", "Ge 0.973 0.225 -0.685", "Ge 1.155 1.603 1.319", "Si 2.767 0.748 -2.176", "F -3.080 -0.331 0.726", "O -1.829 -0.954 2.904", "O -2.498 -1.719 -1.381", "O -2.484 2.134 0.180", "H -0.029 -2.498 0.945", "H 0.834 -3.025 -1.346", "H 2.430 -2.477 0.497", "H -0.362 0.539 -1.401", "H 0.073 1.249 2.358", "H 2.537 1.386 1.972", "H 1.016 3.102 0.974", "H 2.689 -0.068 -3.417", "H 4.069 0.467 -1.515", "H 2.741 2.185 -2.560", "H -0.989 -0.475 2.853", "H -2.303 -0.713 2.058", "H -2.713 -1.183 -0.566", "H -1.683 -1.322 -1.721", "H -1.651 2.083 -0.310", "H -2.708 1.183 0.387"], "held point 1": ["Ge 1.194 -1.288 1.013", "Ge -0.158 0.736 1.251", "Ge 1.022 2.855 1.517", "Si 1.602 0.852 -2.678", "F -1.004 0.465 2.868", "O -2.047 -2.308 -0.364", "O -1.498 -0.427 -2.292", "O -2.880 -1.583 2.199", "H 2.667 -0.953 1.316", "H 0.690 -2.321 2.040", "H 1.085 -1.874 -0.403", "H -1.378 0.827 0.315", "H 1.644 3.247 0.164", "H 2.138 2.695 2.566", "H 0.044 3.955 1.972", "H 1.968 2.224 -3.246", "H 2.617 0.857 -1.535", "H 2.445 0.025 -3.651", "H -1.266 -2.877 -0.297", "H -1.802 -1.625 -1.038", "H -1.668 -0.799 -3.172", "H -0.583 -0.013 -2.370", "H -2.283 -0.889 2.532", "H -2.550 -1.782 1.293"], "intermediate 1": ["Ge 0.849 -3.326 -0.896", "Ge 0.505 -0.912 -0.783", "Ge 1.877 0.383 0.767", "Si -1.593 -1.071 2.079", "F 1.271 -0.351 -2.408", "O -1.541 2.244 1.582", "O -1.573 2.586 -1.143", "O 0.896 2.415 -2.435", "H -0.506 -4.054 -0.980", "H 1.693 -3.676 -2.140", "H 1.596 -3.793 0.367", "H -0.927 -0.417 -1.049", "H 1.351 1.819 0.935", "H 3.303 0.443 0.181", "H 1.929 -0.308 2.141", "H -0.535 -1.681 1.132", "H -1.171 -1.909 3.286", "H -2.722 -1.988 1.612", "H -1.594 1.262 1.790", "H -0.648 2.494 1.867", "H -2.004 3.441 -1.286", "H -1.562 2.467 -0.159", "H 1.070 1.456 -2.497", "H 0.036 2.477 -1.960"], "held point 2": ["Ge -1.893 0.323 1.200", "Ge -0.831 -1.562 0.065", "Ge 1.349 -1.559 -1.041", "Si 1.805 1.412 1.423", "F -1.979 -1.857 -1.361", "O -1.174 -0.182 -3.457", "O -0.381 2.058 -1.972", "O 1.001 -1.465 2.996", "H -3.405 0.230 0.889", "H -1.370 1.687 0.730", "H -1.692 0.178 2.719", "H -1.050 -2.873 0.858", "H 1.248 -2.567 -2.209", "H 1.724 -0.181 -1.600", "H 2.426 -2.047 -0.058", "H 1.418 1.952 0.045", "H 1.449 2.682 2.198", "H 3.301 1.707 1.287", "H -1.504 -0.815 -2.792", "H -0.867 0.585 -2.925", "H 0.296 1.922 -1.280", "H -1.166 2.336 -1.473", "H 0.082 -1.332 3.274", "H 1.213 -0.632 2.483"], "intermediate 2": ["Ge -1.554 -0.987 -1.652", "Ge -0.064 -1.792 0.101", "Ge 1.229 -0.390 1.623", "Si 1.900 1.919 -1.532", "F -1.437 -2.256 1.364", "O -2.348 0.085 2.338", "O -1.826 2.066 0.445", "O 1.655 -1.364 -1.597", "H -1.603 -2.036 -2.783", "H -1.058 0.344 -2.238", "H -2.975 -0.805 -1.084", "H 0.461 -3.230 -0.070", "H 0.898 -0.821 3.070", "H 2.737 -0.590 1.381", "H 0.885 1.099 1.467", "H 0.633 2.518 -0.921", "H 2.892 2.669 -0.643", "H 1.981 2.868 -2.729", "H -2.055 -0.803 2.031", "H -1.824 0.253 3.136", "H -0.912 2.004 0.119", "H -1.924 1.336 1.097", "H 2.502 -1.728 -1.294", "H 1.807 -0.358 -1.632"], "saddle 1": ["Ge -1.194 -2.103 0.937", "Ge 0.498 -0.686 -0.092", "Ge 1.601 1.069 1.188", "Si 0.021 3.242 -1.939", "F 1.968 -1.982 0.153", "O -2.879 -0.663 -2.200", "O 2.392 -2.845 2.642", "O -1.157 0.736 -0.585", "H -2.178 -1.240 1.752", "H -1.998 -2.866 -0.138", "H -0.551 -3.139 1.883", "H 0.678 -0.728 -1.617", "H 2.591 0.460 2.203", "H 0.553 1.899 1.957", "H 2.381 2.021 0.257", "H 1.319 3.028 -2.689", "H -0.774 4.000 -2.985", "H 0.423 4.384 -1.028", "H -2.837 -1.567 -1.853", "H -2.273 -0.152 -1.608", "H 2.238 -2.526 1.721", "H 1.515 -3.126 2.942", "H -1.603 1.065 0.214", "H -0.734 1.719 -1.116"], "the products' complex": ["Ge 0.541 0.255 1.573", "Ge -0.635 -1.023 -0.137", "Ge 0.441 -1.390 -2.287", "Si 1.343 2.658 -1.727", "F 0.727 -2.694 0.483", "O -3.143 1.255 1.576", "O 0.422 -3.273 2.976", "O -1.966 0.301 -0.651", "H 0.058 -0.122 2.993", "H 2.065 0.012 1.519", "H 0.299 1.772 1.391", "H -1.719 -2.010 0.331", "H 1.975 -1.437 -2.137", "H 0.101 -0.261 -3.290", "H -0.012 -2.727 -2.916", "H 1.777 3.773 -0.850", "H -0.138 2.574 -1.721", "H 1.814 2.905 -3.113", "H -2.698 0.918 0.749", "H 1.911 1.383 -1.229", "H 0.255 -2.419 3.403", "H 0.541 -3.045 2.008", "H -2.412 1.540 2.145", "H -1.546 1.056 -1.091"], "saddle 2": ["Ge -2.044 0.033 -0.226", "Ge -0.411 0.125 1.579", "Ge 1.005 -1.756 2.199", "Si 0.151 3.308 -1.330", "F -1.749 -0.324 2.913", "O 1.391 -1.264 -1.741", "O -0.297 -3.295 -0.937", "O 1.148 0.736 0.047", "H -3.032 1.213 -0.089", "H -2.855 -1.275 -0.097", "H -1.415 0.084 -1.630", "H -0.120 1.490 2.231", "H 0.138 -3.024 2.355", "H 2.120 -2.041 1.177", "H 1.664 -1.470 3.568", "H 1.014 4.554 -1.332", "H -0.186 3.205 -2.803", "H -1.146 3.876 -0.792", "H 1.323 -0.510 -1.093", "H 0.286 -2.542 -1.201", "H -0.833 -2.945 -0.210", "H 1.064 -0.899 -2.577", "H 1.987 0.958 0.483", "H 0.797 1.763 -0.494"]}, "run_times": ["search by a learned potential (OrbMol-v2) plus a model of solvation (24 atoms): 417 s on 32 vCPUs (AMD EPYC).", "convergence of saddles, with the descents to their ends, by B3LYP-D4 in C-PCM water, in PySCF, 5 runs (24 atoms): 711 to 2,039 s each on 8 vCPUs (AMD EPYC, Intel Xeon).", "relaxation of the lowest candidates by B3LYP-D4 in C-PCM water, in PySCF, 5 runs (24 atoms): 54 to 710 s each on 8 vCPUs (AMD EPYC, Intel Xeon).", "vibrations by B3LYP-D4 in C-PCM water, in PySCF, 9 runs (14 to 24 atoms): 206 to 1,027 s each on 16 vCPUs (AMD EPYC).", "def2-TZVPD single points in PySCF, in four functionals in SMD water, and in ωB97M-V also in C-PCM and a vacuum, 16 runs (2 to 24 atoms): 11 to 1,594 s each on 4 vCPUs (AMD EPYC, Intel Xeon).", "search by a learned potential (OrbMol-v2) plus a model of solvation, 3 runs (10 to 14 atoms): 20 to 170 s each on 16 vCPUs (AMD EPYC, Intel Xeon).", "relaxation of the lowest candidates by B3LYP-D4 in C-PCM water, in PySCF, 5 runs (2 to 14 atoms): 12 to 149 s each on 4 vCPUs (AMD EPYC, Intel Xeon).", "vibrations by B3LYP-D4 in C-PCM water, in PySCF, 4 runs (2 to 11 atoms): 7 to 311 s each on 4 vCPUs (AMD EPYC, Intel Xeon).", "search by a learned potential (OrbMol-v2) plus a model of solvation, 2 runs (2 to 5 atoms): 11 to 16 s each on 4 vCPUs (AMD EPYC)."]}